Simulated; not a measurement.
{"material": "amorphous SiO₂/largely crystalline HfO₂ with an oxide layer of 50% Ba and 50% Y", "family": "dipole layers between amorphous silica and largely crystalline hafnia", "design": {"dopant": "Y", "codopant": "Ba", "share": 50}, "added_cations_1e14_per_cm2": {"Ba": 3.63, "Y": 3.63}, "method": "Learned potentials made this structure. NEP89 quenched the two films, and PET-MAD relaxed them, and then, with every mass set to 25 u, melted the middle of the stack at 5000 K, held it at 3200 K for 4.5 ps, cooled it to 1400 K in 9 ps and then to 100 K, and relaxed it. r²SCAN at 500 eV (PAW, Γ point, dipole correction) then relaxed it for up to 12 steps, towards 0.12 eV/Å. Atoms tagged 0 stayed where the potentials put them, and those tagged 2 moved as one body. The undoped stacks' and crystalline oxides' values were calculated beforehand in the DFT code, with the same PAW files. A threshold shift is the vacuum step of a blank, which is the same stack with a layer of HfO₂, less this stack's.", "check_against_measurements": "This method missed its check: for six elements, differences between mean shifts were 0.32 V off, where 0.25 was allowed and predicting no change gives 0.44. That supports a large change's direction, and not its size. The other quantities are unchecked. No measured shift was compared for Ba. Measured with Y alone, in other stacks: −0.14 V for 0.1 nm of its oxide, and −0.22 V for 0.7 nm (Zheng et al., IEEE Transactions on Electron Devices, 2022).", "limits": "There is no silicon channel, gate metal or fixed charge, and the layer was put at the interface by hand. The potentials have no explicit long-range electrostatics. PET-MAD's energies favour large dipoles more than r²SCAN's do, so it probably exaggerates differences between layers. The slab's free faces can set its gap. The melt's height is fixed by an assumed volume for each oxide, which the added thickness mostly repeats.", "note": "This is one small glass. Its step scatters from glass to glass by 0.6 to 1.2 V, depending on the layer, so only the mean of many is a prediction. A state's shares are as the DFT code divides it among the atoms, and another division would give other shares.", "zero_of_the_shifts": "The blank only adds HfO₂ to HfO₂, which should shift nothing, yet its vacuum step lies 0.26 ± 0.05 V from that of the stack with no layer, for an unknown cause. So the zero of these shifts is unsure by about that much, and those from the blank were mostly more negative than the measured ones.", "threshold_shift_of_all_cells_V": {"mean": -1.091, "standard_error": 0.063, "cells": 128, "mean_from_the_stack_with_no_layer": -0.827}, "r2SCAN": {"vacuum_step_hafnia_less_silica_eV": 0.424, "slab_gap_eV": 3.776, "highest_filled_state_shares": {"O": 0.94, "Si": 0.0, "Hf": 0.05, "Y": 0.0, "Ba": 0.0}, "lowest_empty_state_shares": {"O": 0.71, "Si": 0.21, "Hf": 0.01, "Y": 0.03, "Ba": 0.04}, "threshold_shift_V": -1.198, "largest_force_left_eV_per_angstrom": 0.056, "dopants": {"Ba": {"effective_coordination_number": 5.11, "oxygen_bond_angstrom": 2.727, "share_of_its_oxygens_on_Si": 0.48, "share_of_its_oxygens_on_Hf": 0.52}, "Y": {"effective_coordination_number": 5.3, "oxygen_bond_angstrom": 2.255, "share_of_its_oxygens_on_Si": 0.28, "share_of_its_oxygens_on_Hf": 0.72}}, "Si_O_Si_bridges": 45, "oxygens_on_one_Si": 6, "O_O_bonds": 0}, "structure_from_the_learned_potentials": {"cell_angstrom": [10.5, 10.5, 30.0], "elements": "O O O O O O Si O O O O Si O Si O O O O O O Si Si O O O Si O O Si Si O O Si O O O Si Si O O O Si O Si O Si O O O O O Si Si Si O O Si Si O Si O Si O Si O O O Si O O O Si O O O Hf O O O Hf Hf Hf O O O Hf Hf O O O O O O O O O O O Hf O O Hf O Hf O Hf O O Hf Hf O O Hf O O Hf Hf Hf O O O O O Hf Hf Hf O O O O O O Hf O O O Hf Hf O O Hf Hf O O Y Y O Y O Y Ba O O O O O Ba Ba O O O Ba", "tags": "100011010110110101000100011010111101001101001011100110001101101100100010121122221211212212122221111112212112212121122112222121111212211211122212111111111111111111", "positions_angstrom": [[2.457, 5.119, 12.294], [0.661, 9.747, 8.432], [6.392, 0.08, 6.167], [7.056, 6.276, 8.056], [9.156, 1.366, 12.248], [6.654, 4.538, 10.123], [3.548, 4.322, 8.678], [8.212, 2.265, 14.788], [1.014, 5.761, 5.809], [1.703, 9.546, 11.022], [7.402, 5.847, 12.383], [2.032, 4.522, 6.108], [3.134, 7.452, 11.419], [7.236, 9.422, 10.07], [0.21, 8.219, 6.314], [8.668, 2.146, 9.741], [8.786, 9.761, 7.156], [3.483, 5.443, 9.805], [6.623, 9.384, 8.581], [3.448, 2.837, 9.326], [7.683, 5.137, 8.987], [6.06, 9.898, 12.68], [4.848, 4.446, 7.709], [6.923, 8.059, 6.231], [3.56, 4.6, 5.456], [10.402, 6.006, 9.778], [4.977, 5.626, 11.905], [0.083, 6.417, 8.22], [1.481, 10.401, 9.666], [8.781, 2.547, 8.181], [7.274, 7.888, 10.594], [10.499, 5.672, 13.045], [10.218, 7.26, 13.445], [4.695, 0.027, 13.198], [0.452, 0.403, 6.053], [0.872, 3.191, 12.958], [10.4, 6.648, 6.61], [6.131, 1.59, 6.734], [0.534, 4.695, 10.56], [9.78, 0.138, 14.518], [1.228, 3.154, 5.659], [0.901, 4.547, 12.171], [7.602, 1.926, 7.293], [0.953, 1.858, 6.62], [0.576, 7.248, 10.579], [5.069, 4.354, 6.102], [8.816, 5.836, 9.952], [6.238, 10.199, 11.087], [6.266, 3.47, 12.665], [2.431, 1.623, 7.229], [10.278, 2.245, 7.674], [8.674, 1.02, 13.82], [9.382, 1.038, 10.687], [3.51, 1.493, 8.421], [5.62, 2.829, 5.782], [5.017, 1.381, 7.888], [7.521, 7.446, 12.128], [6.336, 4.751, 11.731], [8.871, 6.285, 6.124], [3.521, 5.884, 11.343], [0.488, 1.051, 10.293], [7.275, 6.494, 6.465], [9.02, 7.856, 12.533], [1.631, 8.027, 11.503], [2.263, 4.556, 7.72], [8.531, 4.134, 8.049], [8.71, 10.107, 10.242], [10.399, 9.663, 6.986], [6.222, 5.468, 5.71], [3.064, 0.186, 9.231], [1.083, 8.07, 13.038], [7.186, 9.444, 7.046], [0.612, 9.09, 20.572], [4.083, 10.157, 24.532], [4.446, 10.055, 17.267], [9.517, 7.873, 20.253], [9.319, 2.51, 22.53], [7.579, 7.717, 24.486], [7.585, 10.159, 24.535], [5.83, 3.758, 24.114], [5.85, 2.993, 20.48], [7.582, 1.099, 23.009], [3.15, 9.249, 19.473], [7.491, 1.346, 20.91], [4.081, 2.464, 24.482], [3.103, 8.449, 17.401], [4.085, 6.344, 23.008], [9.332, 10.48, 22.721], [7.489, 4.192, 17.394], [4.08, 4.907, 24.54], [0.585, 6.467, 20.825], [2.325, 2.504, 22.529], [0.586, 4.904, 24.544], [9.327, 7.758, 22.529], [5.834, 10.481, 22.717], [7.698, 6.706, 20.765], [9.566, 6.521, 18.742], [0.513, 5.347, 16.836], [2.598, 2.513, 20.348], [5.901, 4.951, 19.43], [3.455, 2.009, 15.098], [5.835, 9.009, 24.107], [5.828, 2.507, 22.526], [0.773, 5.253, 18.783], [7.58, 4.909, 24.544], [9.16, 2.361, 20.411], [7.039, 6.792, 18.249], [0.576, 2.462, 24.485], [9.329, 3.759, 24.119], [5.775, 7.159, 19.962], [5.834, 5.228, 22.724], [4.19, 1.139, 20.904], [7.582, 6.347, 23.014], [3.994, 6.774, 20.852], [9.757, 4.02, 19.338], [2.336, 9.006, 24.107], [0.586, 6.341, 23.012], [4.723, 0.022, 19.314], [9.204, 1.416, 18.579], [2.341, 7.753, 22.522], [7.575, 2.466, 24.487], [4.089, 7.715, 24.48], [9.334, 5.232, 22.732], [2.236, 7.792, 20.477], [4.082, 1.095, 23.007], [8.028, 5.189, 19.185], [2.054, 3.87, 19.07], [4.568, 7.082, 18.013], [0.614, 1.562, 20.734], [0.591, 7.712, 24.479], [9.419, 9.008, 18.572], [2.334, 5.226, 22.722], [9.333, 9.01, 24.112], [5.741, 1.842, 18.688], [1.788, 7.131, 18.584], [0.584, 10.153, 24.538], [5.607, 5.429, 17.332], [4.155, 1.925, 16.962], [4.068, 3.704, 20.816], [2.33, 10.478, 22.718], [0.581, 1.094, 23.012], [2.332, 3.758, 24.114], [7.172, 0.294, 13.536], [5.835, 7.756, 22.522], [5.489, 1.913, 14.039], [7.683, 2.074, 17.155], [1.378, 9.542, 17.2], [0.187, 7.678, 16.899], [6.237, 6.169, 15.655], [0.488, 0.049, 18.879], [2.449, 4.963, 15.256], [2.963, 1.398, 18.593], [6.033, 9.088, 19.593], [9.73, 7.3, 14.961], [4.331, 3.922, 16.904], [6.448, 8.336, 13.005], [1.602, 0.735, 13.63], [8.36, 4.895, 14.869], [7.704, 3.836, 20.679], [2.373, 7.413, 15.923], [5.931, 1.471, 16.076], [6.75, 8.599, 16.566]]}, "structure_after_r2SCAN": {"cell_angstrom": [10.5, 10.5, 30.0], "elements": "O O O O O O Si O O O O Si O Si O O O O O O Si Si O O O Si O O Si Si O O Si O O O Si Si O O O Si O Si O Si O O O O O Si Si Si O O Si Si O Si O Si O Si O O O Si O O O Si O O O Hf O O O Hf Hf Hf O O O Hf Hf O O O O O O O O O O O Hf O O Hf O Hf O Hf O O Hf Hf O O Hf O O Hf Hf Hf O O O O O Hf Hf Hf O O O O O O Hf O O O Hf Hf O O Hf Hf O O Y Y O Y O Y Ba O O O O O Ba Ba O O O Ba", "tags": "100011010110110101000100011010111101001101001011100110001101101100100010121122221211212212122221111112212112212121122112222121111212211211122212111111111111111111", "positions_angstrom": [[2.51, 5.008, 12.219], [0.661, 9.747, 8.432], [6.392, 0.08, 6.167], [7.056, 6.276, 8.056], [9.208, 1.245, 12.201], [6.636, 4.518, 10.075], [3.548, 4.322, 8.678], [8.337, 2.064, 14.676], [1.014, 5.761, 5.809], [1.718, 9.524, 11.001], [7.458, 5.746, 12.32], [2.032, 4.522, 6.108], [3.127, 7.414, 11.45], [7.256, 9.359, 10.061], [0.21, 8.219, 6.314], [8.671, 2.116, 9.73], [8.786, 9.761, 7.156], [3.516, 5.469, 9.774], [6.623, 9.384, 8.581], [3.448, 2.837, 9.326], [7.683, 5.137, 8.987], [6.035, 9.758, 12.635], [4.848, 4.446, 7.709], [6.923, 8.059, 6.231], [3.56, 4.6, 5.456], [10.416, 5.984, 9.774], [5.01, 5.607, 11.889], [0.083, 6.417, 8.22], [1.491, 10.39, 9.662], [8.781, 2.547, 8.181], [7.317, 7.82, 10.559], [10.567, 5.687, 12.933], [10.226, 7.235, 13.414], [4.678, -0.102, 13.142], [0.452, 0.403, 6.053], [0.841, 3.161, 12.93], [10.4, 6.648, 6.61], [6.131, 1.59, 6.734], [0.571, 4.664, 10.505], [9.773, -0.143, 14.408], [1.228, 3.154, 5.659], [0.93, 4.502, 12.122], [7.602, 1.926, 7.293], [0.953, 1.858, 6.62], [0.59, 7.233, 10.56], [5.069, 4.354, 6.102], [8.833, 5.805, 9.946], [6.224, 10.101, 11.052], [6.252, 3.366, 12.54], [2.431, 1.623, 7.229], [10.278, 2.245, 7.674], [8.709, 0.804, 13.727], [9.399, 0.984, 10.636], [3.51, 1.493, 8.421], [5.62, 2.829, 5.782], [5.017, 1.381, 7.888], [7.527, 7.348, 12.098], [6.349, 4.696, 11.698], [8.871, 6.285, 6.124], [3.552, 5.862, 11.33], [0.501, 1.045, 10.25], [7.275, 6.494, 6.465], [9.001, 7.815, 12.534], [1.633, 8.009, 11.498], [2.263, 4.556, 7.72], [8.531, 4.134, 8.049], [8.726, 10.059, 10.182], [10.399, 9.663, 6.986], [6.222, 5.468, 5.71], [3.064, 0.186, 9.231], [1.06, 8.101, 13.017], [7.186, 9.444, 7.046], [0.982, 8.736, 20.321], [4.45, 9.789, 24.27], [4.807, 9.732, 17.04], [9.88, 7.535, 20.025], [9.687, 2.142, 22.268], [7.946, 7.349, 24.224], [7.952, 9.792, 24.272], [6.198, 3.39, 23.852], [6.167, 2.673, 20.254], [7.949, 0.732, 22.747], [3.514, 8.905, 19.23], [7.857, 0.974, 20.636], [4.448, 2.096, 24.219], [3.458, 8.131, 17.13], [4.453, 5.976, 22.746], [9.7, 10.112, 22.458], [7.819, 3.873, 17.19], [4.447, 4.54, 24.278], [0.958, 6.108, 20.554], [2.693, 2.136, 22.267], [0.953, 4.536, 24.282], [9.694, 7.39, 22.266], [6.202, 10.113, 22.455], [8.071, 6.361, 20.533], [9.925, 6.192, 18.506], [0.802, 5.033, 16.566], [2.928, 2.173, 20.117], [6.247, 4.658, 19.213], [3.556, 1.85, 15.008], [6.202, 8.641, 23.844], [6.195, 2.14, 22.264], [1.119, 4.905, 18.519], [7.948, 4.541, 24.282], [9.503, 2.021, 20.154], [7.405, 6.47, 18.033], [0.943, 2.094, 24.222], [9.696, 3.391, 23.856], [6.142, 6.836, 19.753], [6.201, 4.86, 22.462], [4.55, 0.82, 20.641], [7.949, 5.98, 22.752], [4.354, 6.428, 20.596], [10.116, 3.695, 19.109], [2.703, 8.638, 23.845], [0.953, 5.974, 22.75], [5.076, -0.338, 19.06], [9.541, 1.113, 18.303], [2.709, 7.385, 22.26], [7.942, 2.098, 24.225], [4.456, 7.347, 24.218], [9.701, 4.864, 22.47], [2.604, 7.436, 20.213], [4.449, 0.727, 22.744], [8.385, 4.858, 18.964], [2.388, 3.5, 18.779], [4.931, 6.797, 17.764], [0.961, 1.223, 20.478], [0.958, 7.344, 24.216], [9.778, 8.677, 18.337], [2.701, 4.858, 22.46], [9.7, 8.643, 23.85], [6.027, 1.549, 18.452], [2.164, 6.781, 18.307], [0.951, 9.785, 24.275], [5.962, 5.152, 17.114], [4.389, 1.708, 16.834], [4.391, 3.388, 20.548], [2.698, 10.11, 22.456], [0.948, 0.726, 22.749], [2.699, 3.39, 23.852], [7.198, 0.136, 13.425], [6.202, 7.389, 22.26], [5.54, 1.798, 13.915], [7.907, 1.753, 16.973], [1.727, 9.248, 16.95], [0.513, 7.386, 16.741], [6.608, 5.87, 15.433], [0.837, -0.265, 18.648], [2.778, 4.697, 15.059], [3.234, 1.02, 18.391], [6.407, 8.763, 19.354], [9.774, 7.201, 14.935], [4.655, 3.679, 16.691], [6.403, 8.192, 12.947], [1.673, 0.557, 13.718], [8.754, 4.606, 14.761], [8.042, 3.479, 20.422], [2.701, 7.142, 15.636], [6.095, 1.258, 15.865], [7.204, 8.279, 16.359]]}, "run_times": ["melt and quench of 2 cells with the learned potential PET-MAD, 64 runs (162 atoms): 2,029 to 4,530 s each on 4 vCPUs (AMD EPYC, Intel Xeon).", "r²SCAN relaxation, 128 runs (162 atoms): 105 to 1,453 s each on 16 vCPUs (AMD EPYC, Intel Xeon).", "HSE06 single point, 4 runs (162 atoms): 361 to 460 s each on 16 vCPUs (AMD EPYC)."]}